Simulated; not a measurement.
{"formula": "La3ZnSi2", "space_group": "Pnma", "property": "electric field gradients and quadrupole couplings", "method": {"name": "r²SCAN", "program": "dft", "known_error": "In our tests on 74 crystals, none a known magnet or with a U, 83 quadrupole couplings lay typically 10% from the measured ones, but small ones can be far off, and in four salts with nearly degenerate d orbitals Fe's Mössbauer splittings were mostly 1.6 to 3 times too large."}, "notes": ["The gradients are for atoms at rest. Vzz is the tensor's principal value of largest size. A coupling is the size of eQVzz/h, for the isotope's tabulated quadrupole moment Q (Stone, IAEA, INDC(NDS)-0833, 2021). A site's number counts its element's sites in the structure's order.", "The gradients are those of the magnetic state, whose order, uneven filling of the orbitals or slight distortion can give a site a gradient or an asymmetry that the structure's symmetry forbids. Where it makes a site's atoms differ, the largest is given. An NQR line leaves out the hyperfine field of that order, which would split it.", "The remaining notes are on the crystal's structure and ground state.", "r²SCAN can give a metal moments that are too large, or that the real one lacks, and can choose the wrong order."], "caution": "Some of these results are doubtful; see the notes after them.", "values": {"sites": {"La1": {"Vzz_1e21_V_per_m2": 5.03, "asymmetry": 0.67, "Vzz_axis": "towards a neighbouring Si", "isotope": "139La", "quadrupole_coupling_size_MHz": 25.0, "highest_NQR_line_MHz": 5.11}, "La2": {"Vzz_1e21_V_per_m2": -7.79, "asymmetry": 0.52, "Vzz_axis": "towards a neighbouring Si", "isotope": "139La", "quadrupole_coupling_size_MHz": 38.8, "highest_NQR_line_MHz": 8.08}, "La3": {"Vzz_1e21_V_per_m2": 16.5, "asymmetry": 0.3, "Vzz_axis": "towards a neighbouring Si", "isotope": "139La", "quadrupole_coupling_size_MHz": 82.4, "highest_NQR_line_MHz": 17.5}, "Zn": {"Vzz_1e21_V_per_m2": 1.95, "asymmetry": 0.18, "isotope": "67Zn", "quadrupole_coupling_size_MHz": 5.77, "highest_NQR_line_MHz": 1.72}, "Si1": {"Vzz_1e21_V_per_m2": -2.29, "asymmetry": 0.59}, "Si2": {"Vzz_1e21_V_per_m2": 2.08, "asymmetry": 0.24}}}, "structure": {"cell": {"a": 12.232, "b": 4.31, "c": 12.124}, "sites": [["La", "4c", 0.0609, 0.25, 0.1161], ["La", "4c", 0.1945, 0.25, 0.797], ["La", "4c", 0.3786, 0.25, 0.0643], ["Zn", "4c", 0.1371, 0.25, 0.362], ["Si", "4c", 0.3022, 0.25, 0.4872], ["Si", "4c", 0.4635, 0.25, 0.8195]], "relaxed_in": "r²SCAN", "starting_structure": "a calculated one from the Alexandria database"}, "ground_state": {"method": "r²SCAN", "program": "dft", "energy_above_hull_meV_per_atom": 22, "magnetic_order": "ferromagnetic"}, "notes_on_the_results": {"notes": ["At Zn, Si1 and Si2, a coarser mesh of k-points may change the gradient by up to a quarter, or by 0.04 × 10²¹ V/m² where it is small."]}, "run_times": {"this_property": ["r²SCAN single point with electric field gradients, 2 runs (24 atoms, spin-polarised): 1.8 min (144 k-points) and 2.6 min (288 k-points) on 16 vCPUs (AMD EPYC)."]}}